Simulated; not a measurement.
{"formula": "TlAgTe", "space_group": "Pnma", "property": "electronic permittivity and Born charges", "method": {"name": "HSE06 perturbation theory, with the ions held, on the structure from r²SCAN+rVV10", "program": "dft", "known_error": "In our tests of HSE06 on 19 crystals without moments, the electronic permittivity was typically 2% from the measured one, and at worst 35% too low."}, "notes": ["The indices and the reflectance, at normal incidence, hold well below the gap and above the vibrations, and the polarisability is by Clausius and Mossotti's relation. A single permittivity is a mean over directions, and the single index and the reflectance follow from the mean electronic permittivity. The principal indices are listed lowest first, and the birefringence is their spread.", "Tensors have x along a and y in the plane of a and b, and a Born tensor is that of the atom at its site's listed position, with a row for each direction of the field.", "The structure's stability wasn't tested in HSE06.", "The values leave out spin–orbit coupling.", "The remaining notes are on the crystal's structure and ground state.", "r²SCAN+rVV10 puts Cu's and Ag's filled d levels too high, so such a compound's gap is typically 0.6 to 1.1 eV too narrow, and can close.", "With spin–orbit coupling a gap in r²SCAN+rVV10 is usually too narrow, so it needn't be nearer the real one than the gap without."], "caution": "Some of these results are doubtful; see the notes after them.", "values": {"electronic_permittivity": 14.2, "refractive_index": 3.76, "principal_refractive_indices": [3.572, 3.821, 3.886], "birefringence": 0.314, "reflectance_below_the_gap": 0.336, "electronic_polarisability_Å3_per_formula_unit": 16.1, "electronic_permittivity_tensor": [[14.6, 0, 0], [0, 15.1, 0], [0, 0, 12.8]], "born_charges_e": [{"site": "Tl", "mean": 2.45, "tensor": [[2.66, 0, 0.02], [0, 2.57, 0], [-0.1, 0, 2.14]]}, {"site": "Ag", "mean": 1.17, "tensor": [[1.05, 0, 0.44], [0, 1.45, 0], [0.28, 0, 1.0]]}, {"site": "Te", "mean": -3.62, "tensor": [[-3.7, 0, -0.09], [0, -4.01, 0], [-0.18, 0, -3.14]]}]}, "structure": {"cell": {"a": 8.696, "b": 4.885, "c": 7.823}, "sites": [["Tl", "4c", 0.0144, 0.25, 0.1761], ["Ag", "4c", 0.335, 0.25, 0.916], ["Te", "4c", 0.1842, 0.25, 0.6013]], "relaxed_in": "r²SCAN+rVV10", "starting_structure": "a measured one from the Crystallography Open Database"}, "ground_state": {"method": "r²SCAN+rVV10", "program": "dft", "energy_above_hull_meV_per_atom": 0, "magnetic_order": "none"}, "notes_on_the_results": {"notes": ["Those differ slightly, which adds to the error of any difference between the runs, and can by itself fail a check.", "The field's first k-mesh was too coarse, so HSE06's response is from a finer one.", "Where the gap without exact exchange is narrow or closed, as it is here, HSE06's electronic permittivity can be far off."]}, "run_times": {"this_property": ["HSE06 single point (12 atoms, 24 k-points): 24 s on 16 vCPUs (AMD EPYC).", "HSE06 DFPT permittivity and Born charges with their ground state (12 atoms, 24 k-points): 13 min on 32 vCPUs (AMD EPYC).", "r²SCAN DFPT permittivity and Born charges with their ground state (12 atoms, 24 k-points): 80 s on 16 vCPUs (AMD EPYC).", "r²SCAN DFPT permittivity and Born charges with their ground state (12 atoms, 72 k-points, 270-point k-mesh for the density and further k-points of its own for the field's response): 2.7 min on 16 vCPUs (AMD EPYC).", "HSE06 DFPT permittivity and Born charges with their ground state (12 atoms, 108 k-points, further k-points of its own for the field's response): 6.8 min on 32 vCPUs (AMD EPYC).", "Together these used 12 vCPU-hours."]}}